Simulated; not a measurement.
{"formula": "K3Mo10O30", "space_group": "C2/m", "property": "relaxed structure and ground state", "method": {"name": "B3LYP", "program": "dft", "in_general": "The crystal is relaxed with density functional theory in a plane-wave PAW code, using B3LYP, a hybrid functional that was fitted to molecules, with a fifth of exact exchange, with spin. DFT starts from a learned potential's guess (PET-MAD or PET-OMat) where that lies near the starting structure, and from the starting structure too where the guess goes far. A few collinear magnetic orders are tried wherever a moment survives, and the relaxation keeps the starting symmetry unless such an order lowers it. All this is at 0 K, for perfectly ordered crystals, without zero-point energy, spin–orbit coupling, a Hubbard U or long-range dispersion forces. Here r²SCAN relaxes each crystal first and searches its magnetic orders. B3LYP then relaxes it again on a coarser k-mesh, and its energy is corrected to the usual mesh by the change that r²SCAN shows between the two. In HSE06, where we tested it, that leaves an error of about 2 meV per atom in an insulator, and up to 20 in a metal. Where both functionals give a crystal no moments and a gap of over 0.15 eV, and r²SCAN shows that the coarser mesh displaces its structure, that is corrected in the same way."}, "notes": ["B3LYP began from r²SCAN's result, and ran on a coarser k-mesh. Its energy is corrected to the usual mesh by the change that r²SCAN shows between the two, which in a metal leaves it uncertain by 5 to 20 meV per atom."], "values": {"volume_Å3_per_atom": 14.99, "density_g_per_cm3": 4.01, "formation_energy_eV_per_atom": -2.154, "band_gap_eV": 0.0, "magnetic_order": "none"}, "structure": {"cell": {"a": 19.146, "b": 7.546, "c": 10.347, "beta": 120.39}, "sites": [["K", "2a", 0, 0, 0], ["K", "4i", 0.3144, 0, 0.7665], ["Mo", "4i", 0.2777, 0, 0.3281], ["Mo", "8j", 0.0754, 0.245, 0.454], ["Mo", "8j", 0.1398, 0.2505, 0.8469], ["O", "4e", 0.25, 0.25, 0], ["O", "4i", 0.0775, 0, 0.4862], ["O", "4i", 0.1431, 0, 0.8295], ["O", "4i", 0.1854, 0, 0.1697], ["O", "4i", 0.2571, 0, 0.4702], ["O", "4i", 0.3442, 0, 0.19], ["O", "4i", 0.4163, 0, 0.5117], ["O", "8j", 0.0384, 0.2526, 0.6475], ["O", "8j", 0.0941, 0.2773, 0.948], ["O", "8j", 0.0951, 0.2451, 0.3128], ["O", "8j", 0.1814, 0.2598, 0.6553]], "relaxed_in": "B3LYP", "starting_structure": "a measured one from the Crystallography Open Database", "before_relaxation": {"space_group": "C2/m", "cell": {"a": 18.255, "b": 7.564, "c": 9.894, "beta": 117.6}, "sites": [["K", "2a", 0, 0, 0], ["K", "4i", 0.3118, 0, 0.7803], ["Mo", "4i", 0.2741, 0, 0.3264], ["Mo", "8j", 0.0795, 0.2446, 0.4572], ["Mo", "8j", 0.1385, 0.2501, 0.8463], ["O", "4e", 0.25, 0.25, 0], ["O", "4i", 0.0801, 0, 0.4891], ["O", "4i", 0.1412, 0, 0.8305], ["O", "4i", 0.1809, 0, 0.1633], ["O", "4i", 0.2502, 0, 0.474], ["O", "4i", 0.3437, 0, 0.187], ["O", "4i", 0.4109, 0, 0.5067], ["O", "8j", 0.0379, 0.254, 0.6459], ["O", "8j", 0.0884, 0.2821, 0.9508], ["O", "8j", 0.1014, 0.2444, 0.3085], ["O", "8j", 0.1853, 0.2578, 0.661]]}}, "measured": ["Measured at an unlisted temperature: a = 18.255 Å, b = 7.564 Å, c = 9.894 Å and β = 117.60° (Zeitschrift für Kristallographie 149, 127, 1979; COD 8103530). The relaxed volume is 6.5% larger. In the measured cell, the relaxed fractional coordinates put every atom within 0.17 Å of its measured place."], "notes_on_the_results": {"notes": ["Relaxed K₃Mo₁₀O₃₀: space group C2/m, 43 atoms in the primitive cell, 14.99 Å³ per atom, 4.01 g/cm³", "Neighbours: K1 has 10 O (4 at 2.98, 2 at 3.06 and 4 at 3.35 Å) [2 more O at 3.94 Å]. K2 has 7 O at 2.68 to 3.06 Å [3 more O at 3.65 to 3.73 Å]. Mo1 has 6 O (2 at 1.70, 2 at 1.95 and 2 at 2.35 to 2.36 Å, the nearest two 104° apart) [MoO₆ octahedron, uneven bonds, angles 72 to 105°]. Mo2 has 6 O (5 at 1.68 to 2.05 and 1 at 2.44 Å) [MoO₆ octahedron, uneven bonds, angles 73 to 110°]. Mo3 has 6 O (1 at 1.68, 4 at 1.89 to 1.99 and 1 at 2.48 Å) [MoO₆ octahedron, uneven bonds, angles 71 to 103°]. O1, O2 and O3 have 2 Mo at 1.88 to 1.90 Å (161 to 180° apart). O4 has 1 Mo at 1.70 Å and 1 K at 3.06 Å. O5 has 1 Mo at 1.70 Å and 1 K at 2.68 Å. O6, O7 and O8 have 3 Mo (2 at 1.88 to 1.99 and 1 at 2.35 to 2.44 Å, the nearest two 145 to 162° apart). O9 has 1 Mo at 1.68 Å and 2 K at 2.98 and 3.06 Å. O10 has 1 Mo at 1.68 Å and 2 K at 2.97 and 3.35 Å. O11 has 3 Mo (1 at 1.95, 1 at 2.05 and 1 at 2.48 Å, the nearest two 107° apart) and 1 K at 2.95 Å. The shortest Mo–Mo distance is 3.21 Å.", "Formation energy: −2.154 eV per atom, from bcc K (space group Im-3m), bcc Mo (space group Im-3m) and O₂ molecules.", "Magnetism: no moments. No lower state with moments came from a search in r²SCAN, or from a start with high spins in B3LYP.", "r²SCAN had relaxed the crystal to 14.21 Å³ per atom.", "Band gap (B3LYP): none, so it is a metal."]}, "run_times": {"this_calculation": ["The learned potential PET-MAD, first guess at the structure, which DFT may not use (43 atoms): 21 s on 4 vCPUs (AMD EPYC).", "r²SCAN single point, 12 runs (43 atoms): from 12 s (36 k-points, light settings) to 80 s (36 k-points, spin-polarised, light settings) on 16 vCPUs, summing to 7.2 min.", "r²SCAN single point, 2 runs (43 atoms, 12 k-points): 10 to 12 s each on 4 vCPUs (AMD EPYC).", "r²SCAN relaxation (43 atoms, 72 k-points, 6 steps): 63 s on 16 vCPUs (Intel Xeon).", "r²SCAN+U single point, 16 runs (43 atoms): from 13 s (36 k-points, spin-polarised, light settings) to 3.2 min (147 k-points, spin-polarised) on 16 vCPUs, summing to 14 min.", "r²SCAN+U search for the lowest filling of the orbitals, 2 runs (43 atoms, 6 k-points, spin-polarised, light settings): 27 s to 7.7 min each on 4 vCPUs (AMD EPYC).", "B3LYP single point, 2 runs (43 atoms, 12 k-points): 6.9 to 7.6 min each on 16 vCPUs (AMD EPYC).", "B3LYP single point (43 atoms, 12 k-points, spin-polarised): 7.2 min on 32 vCPUs (AMD EPYC).", "PBEsol+U single point (43 atoms, 6 k-points, spin-polarised): 19 s on 4 vCPUs (AMD EPYC).", "B3LYP single point, with its SCF unconverged, 2 runs (43 atoms, 12 k-points, spin-polarised): 1.9 to 3.1 min each on 32 vCPUs.", "B3LYP relaxation (43 atoms, 12 k-points, spin-polarised, 8 steps): 44 min on 32 vCPUs (Intel Xeon).", "B3LYP relaxation (43 atoms, 12 k-points, 9 steps): 49 min on 16 vCPUs (Intel Xeon).", "Together these used 54 vCPU-hours."]}}